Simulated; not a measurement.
{"property": "core-level binding energies and their shifts (XPS)", "surface": "hydroxylated monoclinic HfO₂(-111), with 2.3 terminal OH and 2.3 bridging OH per nm²", "species": "What this step leaves on the surface.", "step": "First ligand exchange, on hydroxylated monoclinic HfO₂(-111), with 2.3 terminal OH and 2.3 bridging OH per nm²: Hf(MeCp)₂Me(OMe) binds at O–H and loses OMe as MeOH", "equation": "O–H* + Hf(MeCp)₂Me(OMe) → O–Hf(MeCp)₂Me* + MeOH", "notation": "A star marks what is bound to the surface. MeCp is methylcyclopentadienyl, Me is methyl and OMe is methoxo.", "molecules": ["Hf(MeCp)₂Me(OMe), methoxo(methyl)bis(methylcyclopentadienyl)hafnium", "MeOH, methanol"], "structure_from": "r²SCAN+rVV10 in our DFT code relaxed it, after a search with a learned potential. In that functional the step's energy is -1.01 eV, where a negative one is downhill. That doesn't show that the step occurs, and the product may have lower forms.", "series": ["Core levels after a step on several surfaces: Hf(MeCp)₂Me(OMe) binds at X–H and loses OMe as MeOH, changing the surface", "Core levels after a step on hydroxylated monoclinic HfO₂(-111), with 2.3 terminal OH and 2.3 bridging OH per nm²: a precursor of Hf binds at O–H and loses OMe as MeOH, changing the rest of the precursor", "Core levels after a step on hydroxylated monoclinic HfO₂(-111), with 2.3 terminal OH and 2.3 bridging OH per nm²: Hf(MeCp)₂Me(OMe) binds at O–H and loses L as HL, changing which ligand L reacts"], "slab": "The slab was cut from the bulk crystal, with 3 trilayers, of which the lowest is held. Water was split on it, at places that were sought with the learned potential PET-MAD and ranked in r²SCAN+rVV10. Its back has the same ending, which is held too. Here its cell has 78 O, 37 Hf, 28 H and 13 C in all, on 1.31 nm², which makes 0.76 of the added species per nm². A terminal OH can lean over to bridge two Hf at almost no change of energy, so an adsorbate can move it. On the like face of ZrO₂ every OH is bridging.", "definition": "A binding energy is the energy that takes one electron out of that atom's core shell, with the other electrons relaxed and the nuclei held, as in the main line of an X-ray photoelectron spectrum (XPS). It counts from the clean face's vacuum level, with the substrate's own lines held where they are on the clean face, as spectra are aligned in practice. A measured spectrum counts from the sample's Fermi level, and so lies several eV lower, so it's the distances between the lines here, the substrate's included, that compare with one. A shift is this line less the other, so that a positive one is a higher binding energy. Its initial-state part is the change in the depth of the shell's Kohn–Sham level without a hole, and its final-state part is the rest, which is negative where the hole is better screened. Satellites, multiplets and vibrations are left out.", "method": "Plane-wave PAW DFT in VASP 6.6.1, in r²SCAN, HSE06 and PBEsol, all on that one structure, with a cutoff of 450 eV, real-space projectors, Gaussian smearing of 0.05 eV, the Γ point, and the Coulomb kernel cut off across the vacuum. The PAW files are O, Hf_sv_GW, H and C. Each energy is the difference of two self-consistent total energies, with and without the hole (ΔSCF). The hole is spherical and has no spin, and the rest of the core is frozen. The runs have no spin. The electron leaves the slab. Our own classical correction turns the thin slab, with a hole in every cell, into a thick solid with one hole. It treats the hole as a charge in a layered dielectric (after Komsa and Pasquarello, Phys. Rev. Lett. 110, 095505, 2013), whose permittivity is the slab's own answer to a field in r²SCAN. With a hole the bands' fillings are held, with few or no empty bands, so VASP's warnings of too few bands and of their order are expected. The energy is minimised until a step gains under 3 meV, or for at most 16 steps (twice, if those still gain over 30), in PBEsol from the ground state's orbitals, and then in each other functional from the last one's. That aims at the state which grows out of the ground state, though where the hole pulls an empty level down, electrons can drift into it. Charges are Bader's, from critic2, and count the hole's own. They're only a rough guide to a shift, since a hole makes its atom's basin swell, and the border between two atoms of one element moves easily. So a species' gain of Bader electrons overstates what the hole draws from the slab, most of all where its atom is bonded to the surface. A bond here is a distance within about 0.4 Å of the sum of two covalent radii.", "scale": "The calculation gives only differences, so each functional is made to match one measured line of each element, which no shift depends on: Hf 4f7/2 at 14.2 eV from the Fermi level in hafnium (as given by the X-Ray Data Booklet), with HSE06 made to match r²SCAN on HfCl4 gas instead; C 1s at 290.84 eV in CH4 gas (as given by Wang and Chong, 2025); O 1s at 539.9 eV in H2O gas (as given by Ozaki et al., 2016). ", "known_errors": "Our lab check was on OH, water and small molecules on oxides, half of them on TiO₂. r²SCAN missed 14 measured shifts between two lines of one element in one sample by 0.30 eV on average, or 11% of their mean size (HSE06 by 0.31 eV and PBEsol by 0.29 eV), and by 1.1 at most, and had the right sign in 14 of the 14 of 0.2 eV or more. It missed 4 distances between lines of unlike elements by 0.34 eV on average, or 0.16% (HSE06 by 0.26 eV and PBEsol by 0.53 eV), and by 0.5 at most. That met our own marks. It had no case like this one, with such a species on this sort of substrate, so these values' errors may be larger. A transition metal's own line in a compound is less sure: r²SCAN missed 6 measured shifts of Ti, Cr, Fe and Co between gases by 0.45 eV on average, or 18% (HSE06 by 0.30 eV). The scale of Hf is set in a metallic crystal, and carries over to other materials less well. On such scales r²SCAN's binding energies of gases were off from measurements by -0.1 to +0.1 eV for Sn, -1.2 to -0.3 eV for Ti, -1.1 to -0.3 eV for Cr, +0.3 to +0.4 eV for Fe and +0.2 to +0.9 eV for Co (at most 0.3%), and no other element was tested. A distance between such a line and another element's has that error too, and shifts between like compounds should be surer. On the molecules by which we chose the PAW files, r²SCAN's shifts differed on average from those of all-electron PySCF, whose whole core relaxes, by 0.04 eV for Hf (2%; 3 molecules; 0.25 eV in the final-state part alone), 0.05 eV for C (1%; 10 molecules; 0.03 eV in the final-state part alone) and 0.03 eV for O (2%; 8 molecules; 0.05 eV in the final-state part alone). In tests on a few insulators and semiconductors, a line moved by 0.03 eV on average and 0.16 at most with the holes twice as far apart, at the same coverage (21 holes, in PBEsol); by 0.03 eV on average and 0.10 at most with a thicker slab (9 holes, in PBEsol); by 0.01 eV on average and 0.08 at most with a finer k-mesh (15 holes, in PBEsol); by 0.03 eV on average and 0.13 at most with a cutoff of 600 eV and exact projectors (9 holes, in r²SCAN). Between our thin slabs of one compound, the distance of the substrate's own lines from each other varies by up to about 0.4 eV (0.7 in SrTiO₃). No shift of a surface species from a free molecule was checked against measurements, and such a one also has the error of the face's vacuum level. The lines are for this coverage, and include the field of the species in the other cells. In three PBEsol tests outside metals, a quarter of the coverage moved a line by 0.14 to 0.37 eV, or 14 to 27% of the species' change to the vacuum level. A line also depends on its structure: bonds 0.02 Å shorter moved one molecule's Hf 4f by 0.22 eV.", "substrate": {"about": "Its own lines are of a hole on one atom near the clean slab's middle, which is only 5 Å under its outermost atoms, moved by their initial-state shifts to the mean of that element's atoms there.", "binding_energy_eV": {"Hf 4f7/2": {"r²SCAN": 21.33, "HSE06": 21.31, "PBEsol": 20.97}, "O 1s": {"r²SCAN": 535.2, "HSE06": 535.2, "PBEsol": 535.35}}, "standard_deviation_of_those_atoms'_levels_in_r²SCAN_eV": {"Hf": 0.05, "O": 0.21}, "electronic_permittivity_in_the_slab's_middle_in_r²SCAN": 4.5, "change_of_the_vacuum_level_from_the_clean_face's_in_r²SCAN_eV": -0.58}, "lines": [{"line": "Hf 4f7/2", "atom": "Hf1", "which_is": "Hf in C13H17Hf, bonded to 11 C, and to O of the surface", "atoms_like_it_with_itself": 1, "bond_lengths_ang": {"C": "2.27 to 2.61", "surface O": [1.95]}, "height_over_the_clean_face's_outermost_heavy_atom_ang": 1.9, "binding_energy_eV": {"r²SCAN": 20.58, "HSE06": 20.45, "PBEsol": 20.32}, "shifts": [{"from": "the substrate's own line", "eV": {"r²SCAN": -0.74, "HSE06": -0.86, "PBEsol": -0.65}, "initial-state_part_in_r²SCAN_eV": -0.54, "final-state_part_in_r²SCAN_eV": -0.2}, {"from": "free Hf(MeCp)2Me(OMe)'s Hf bonded to O and 11 C", "eV": {"r²SCAN": -0.25, "HSE06": -0.24, "PBEsol": -0.3}, "initial-state_part_in_r²SCAN_eV": 0.7, "final-state_part_in_r²SCAN_eV": -0.95}], "in_r²SCAN": {"bader_charge_without_and_with_the_hole_e": [2.21, 2.13], "species'_gain_of_bader_electrons_with_the_hole": 0.26, "correction_for_the_hole's_images_already_included_eV": 2.87}}, {"line": "C 1s", "atom": "C2", "which_is": "C in C13H17Hf, bonded to 3 H and Hf", "atoms_like_it_with_itself": 1, "bond_lengths_ang": {"H": [1.09, 1.09, 1.1], "Hf": [2.27]}, "height_over_the_clean_face's_outermost_heavy_atom_ang": 1.2, "binding_energy_eV": {"r²SCAN": 288.07, "HSE06": 288.11, "PBEsol": 288.13}, "shifts": [{"from": "free Hf(MeCp)2Me(OMe)'s C bonded to 3 H and Hf", "eV": {"r²SCAN": -0.11, "HSE06": -0.1, "PBEsol": -0.18}, "initial-state_part_in_r²SCAN_eV": 1.06, "final-state_part_in_r²SCAN_eV": -1.17}], "in_r²SCAN": {"bader_charge_without_and_with_the_hole_e": [-0.47, -1.26], "species'_gain_of_bader_electrons_with_the_hole": 0.15, "correction_for_the_hole's_images_already_included_eV": 2.78}}, {"line": "C 1s", "atom": "C3", "which_is": "C in C13H17Hf, bonded to H, 2 C and Hf", "atoms_like_it_with_itself": 8, "bond_lengths_ang": {"H": [1.08], "C": [1.41, 1.42], "Hf": [2.53]}, "height_over_the_clean_face's_outermost_heavy_atom_ang": 3.9, "binding_energy_eV": {"r²SCAN": 289.5, "HSE06": 289.59, "PBEsol": 289.54}, "shifts": [{"from": "free Hf(MeCp)2Me(OMe)'s C bonded to H, 2 C and Hf (the mean of 8 such atoms, at 289.80 eV in r²SCAN, which lie from 289.61 to 289.94)", "eV": {"r²SCAN": -0.3, "HSE06": -0.3, "PBEsol": -0.36}, "initial-state_part_in_r²SCAN_eV": 0.56, "final-state_part_in_r²SCAN_eV": -0.86}], "in_r²SCAN": {"bader_charge_without_and_with_the_hole_e": [-0.23, -1.29], "species'_gain_of_bader_electrons_with_the_hole": 0.15, "range_of_the_like_atoms'_initial-state_shifts_from_this_one_eV": [-0.34, 0.04], "correction_for_the_hole's_images_already_included_eV": 3.0}}, {"line": "C 1s", "atom": "C4", "which_is": "C in C13H17Hf, bonded to 3 C and Hf", "atoms_like_it_with_itself": 2, "bond_lengths_ang": {"C": [1.41, 1.42, 1.49], "Hf": [2.61]}, "height_over_the_clean_face's_outermost_heavy_atom_ang": 2.1, "binding_energy_eV": {"r²SCAN": 289.61, "HSE06": 289.7, "PBEsol": 289.68}, "shifts": [{"from": "free Hf(MeCp)2Me(OMe)'s C bonded to 3 C and Hf", "eV": {"r²SCAN": -0.39, "HSE06": -0.39, "PBEsol": -0.44}, "initial-state_part_in_r²SCAN_eV": 0.52, "final-state_part_in_r²SCAN_eV": -0.91}], "in_r²SCAN": {"bader_charge_without_and_with_the_hole_e": [-0.05, -1.26], "species'_gain_of_bader_electrons_with_the_hole": 0.13, "range_of_the_like_atoms'_initial-state_shifts_from_this_one_eV": [0.0, 0.08], "correction_for_the_hole's_images_already_included_eV": 2.91}}, {"line": "C 1s", "atom": "C5", "which_is": "C in C13H17Hf, bonded to 3 H and C", "atoms_like_it_with_itself": 2, "bond_lengths_ang": {"H": [1.09, 1.09, 1.1], "C": [1.49]}, "height_over_the_clean_face's_outermost_heavy_atom_ang": 1.2, "binding_energy_eV": {"r²SCAN": 289.79, "HSE06": 289.81, "PBEsol": 289.71}, "shifts": [{"from": "free Hf(MeCp)2Me(OMe)'s C bonded to 3 H and C", "eV": {"r²SCAN": -0.71, "HSE06": -0.69, "PBEsol": -0.79}, "initial-state_part_in_r²SCAN_eV": 0.5, "final-state_part_in_r²SCAN_eV": -1.21}], "in_r²SCAN": {"bader_charge_without_and_with_the_hole_e": [-0.05, -1.13], "species'_gain_of_bader_electrons_with_the_hole": 0.11, "range_of_the_like_atoms'_initial-state_shifts_from_this_one_eV": [0.0, 0.33], "correction_for_the_hole's_images_already_included_eV": 2.79}}, {"line": "O 1s", "atom": "O6", "which_is": "surface O bonded to Hf, and to Hf of the species", "atoms_like_it_with_itself": 1, "bond_lengths_ang": {"Hf": [2.0], "species Hf": [1.95]}, "hydrogen_bonds": ["accepted from O, 2.05 Å from the H"], "height_over_the_clean_face's_outermost_heavy_atom_ang": 0.1, "binding_energy_eV": {"r²SCAN": 534.55, "HSE06": 534.47, "PBEsol": 534.72}, "shifts": [{"from": "the substrate's own line", "eV": {"r²SCAN": -0.65, "HSE06": -0.73, "PBEsol": -0.63}, "initial-state_part_in_r²SCAN_eV": -0.59, "final-state_part_in_r²SCAN_eV": -0.06}], "in_r²SCAN": {"bader_charge_without_and_with_the_hole_e": [-1.26, -0.76], "correction_for_the_hole's_images_already_included_eV": 2.7}}], "agreement_of_the_functionals": {"shifts_whose_sign_they_agree_on": 7, "shifts_whose_sign_they_disagree_on": 0, "their_mean_span": "0.09 eV, or 21% of the shifts' mean size"}, "clean_face's_top_atoms'_binding_energies_in_r²SCAN_eV": ["O bonded to H and Hf, 0.0 Å deep: 535.96", "Hf bonded to 7 O, 1.9 Å deep: 21.28", "Hf bonded to 7 O, 2.2 Å deep: 21.59", "O bonded to H and 2 Hf, 0.6 Å deep: 536.22", "O bonded to 3 Hf, 1.3 Å deep: 534.75", "O bonded to 3 Hf, 1.2 Å deep: 535.15", "Hf bonded to 6 O, 1.9 Å deep: 21.52", "O bonded to 4 Hf, 2.8 Å deep: 535.51", "O bonded to 3 Hf, 2.0 Å deep: 534.75", "O bonded to 3 Hf, 1.7 Å deep: 535.11", "O bonded to 3 Hf, 3.2 Å deep: 535.19"], "structure": {"about": "In Å, with z along the outward normal. The atoms with lines are numbered, and the rest of the species and the slab's nearest atoms follow.", "cell_ang": [[11.87, 0.0, 0.0], [-4.945, 11.033, 0.0], [0.0, 0.0, 26.0]], "atoms": ["Hf1 0.00 0.00 0.00", "C2 1.83 1.14 -0.70", "C3 -0.74 1.41 1.97", "C4 1.69 -1.98 0.18", "C5 2.86 -2.23 -0.71", "O6 -0.60 -0.39 -1.82", "C -1.89 0.75 1.45", "C -2.17 1.30 0.18", "C -3.29 0.92 -0.73", "C -1.17 2.25 -0.11", "C -0.30 2.32 1.00", "H -2.48 0.00 1.96", "H -2.94 0.19 -1.47", "H -3.67 1.81 -1.25", "H -4.13 0.46 -0.21", "H -1.11 2.83 -1.02", "H 0.56 2.97 1.08", "H -0.29 1.24 2.93", "C 0.40 -2.53 0.02", "C 1.70 -1.28 1.41", "C 0.44 -1.43 2.02", "C -0.39 -2.17 1.14", "H 0.08 -3.13 -0.82", "H 3.74 -2.52 -0.14", "H 3.15 -1.37 -1.32", "H 2.66 -3.10 -1.36", "H 2.55 -0.75 1.83", "H 0.15 -1.03 2.98", "H -1.41 -2.46 1.32", "H 2.44 0.41 -1.24", "H 1.40 1.91 -1.35", "H 2.48 1.66 0.00", "Hf -0.40 -0.06 -3.78", "H -1.48 -2.22 -2.13", "O -1.31 4.41 -2.55", "H 6.36 3.04 -1.33", "O 1.51 3.40 -3.08", "O 4.36 0.70 -2.56", "O 1.69 -0.46 -3.33", "O -3.94 3.27 -3.23", "O -4.75 -0.36 -3.11", "Hf 2.61 1.49 -3.52", "O 0.85 -4.03 -3.06", "O -2.40 -0.61 -3.87", "Hf 2.09 -2.46 -3.82", "O 4.12 -1.91 -3.68", "Hf -3.51 1.21 -3.82", "H -0.79 5.16 -2.17", "O 0.00 6.67 -1.92", "O -1.99 -2.95 -2.52", "H 4.85 1.44 -2.13", "O 3.20 -4.28 -3.88", "O -1.50 1.79 -3.65", "O 5.57 3.04 -1.89", "H 0.83 6.60 -1.44", "O 0.00 -2.02 -4.52"]}, "run_times": ["the ground state of a slab in VASP, in PBEsol and then r²SCAN and then HSE06, with its answer to a field (156 atoms): 4,148 s on 16 vCPUs (AMD EPYC).", "a core hole of a slab in VASP, in PBEsol and then r²SCAN and then HSE06, 6 runs (156 atoms): 1,909 to 3,368 s each on 16 vCPUs (AMD EPYC, Intel Xeon)."]}